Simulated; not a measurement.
{"formula": "Be2(BO3)(OH)·H2O", "space_group": "P1", "property": "band gap", "method": {"name": "HSE06, without phonons or spin–orbit coupling, but for the values that name the coupling", "program": "dft"}, "notes": ["Coordinates of k are in the reciprocal axes of the conventional cell."], "values": {"band_gap_eV": 7.48, "gap_type": "indirect", "valence_top_at": "zone-boundary point k = (0, 0.5, 0)", "conduction_bottom_at": "Γ", "least_direct_gap_eV": 7.71, "least_direct_gap_at": "Γ", "band_gap_with_spin_orbit_eV": 7.48}, "structure": {"cell": {"a": 4.413, "b": 4.427, "c": 5.241, "alpha": 91.36, "beta": 91.08, "gamma": 119.84}, "sites": [["Be", "1a", 0, 0, 0], ["Be", "1a", 0.3391, 0.678, 0.2064], ["H", "1a", 0.1253, 0.8639, 0.6099], ["H", "1a", 0.2359, 0.4684, 0.583], ["H", "1a", 0.7478, 0.8681, 0.6072], ["B", "1a", 0.6704, 0.3404, 0.0981], ["O", "1a", 0.3456, 0.6987, 0.5123], ["O", "1a", 0.3617, 0.0321, 0.1011], ["O", "1a", 0.6708, 0.6499, 0.101], ["O", "1a", 0.9797, 0.3398, 0.0917], ["O", "1a", 0.9941, 0.9798, 0.6845]], "relaxed_in": "r²SCAN+rVV10", "starting_structure": "a calculated one from the Open Quantum Materials Database"}, "ground_state": {"method": "r²SCAN+rVV10", "program": "dft", "energy_above_hull_meV_per_atom": 0, "band_gap_eV": 6.07, "magnetic_order": "none"}, "notes_on_the_results": {"notes": ["Spin–orbit coupling doesn't change the gap in r²SCAN on this structure, and so is taken not to change HSE06's."], "on_the_method": {"known_error": "In our tests on 19 crystals other than halides to which it gave over 6 eV, HSE06 missed the measured gap, mostly an edge of absorption, by 0.65 eV on average, and was usually too narrow."}}, "run_times": {"this_property": ["HSE06 single point with band energies (11 atoms, 75 k-points, bands at 8 k-points): 11 s on 16 vCPUs (AMD EPYC).", "r²SCAN single point (11 atoms, 120 k-points): 7 s on 4 vCPUs (AMD EPYC).", "r²SCAN single point (11 atoms, 504 k-points): 9 s on 16 vCPUs (AMD EPYC).", "r²SCAN single point with band energies (11 atoms, 120 k-points, bands at 325 k-points): 8 s on 16 vCPUs (AMD EPYC).", "r²SCAN single point with band energies (11 atoms, 120 k-points, bands at 14 k-points): 8 s on 4 vCPUs (AMD EPYC).", "r²SCAN+SOC single point with band energies (11 atoms, 120 k-points, with a search for the band edges over many further k-points): 13 s on 16 vCPUs (AMD EPYC).", "Together these used 12 vCPU-minutes.", "Of these, the runs added for a study of the band edges with spin–orbit coupling (methods run: r²SCAN, r²SCAN+SOC) used 9.0 vCPU-minutes.", "A calculation may also rest on runs that weren't added for it."]}}